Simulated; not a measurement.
{"formula": "La5Sn3", "space_group": "P6_3/mcm", "property": "Bader charges", "method": {"name": "r²SCAN, with Bader's analysis of the density", "program": "our DFT code", "known_error": "In our tests on over 100 crystals, our DFT code's and VASP's mean charges of an element differed by 0.01 e in the median, and by about 0.3 e at most, in perchlorates, where our DFT code's match a calculation with all the electrons."}, "notes": ["Sites are numbered by element in the order of the structure's list, and are given only where an element's atoms differ by 0.05 e or more.", "A Bader charge is not an oxidation state: in a salt it's usually smaller, and in an alloy it also counts how the atoms share the space.", "Our own script averages the atoms' charges, and gives any maximum of the density on a bond between two like atoms of a non-metal or metalloid to those atoms.", "Electrons between the atoms, as in an electride, count as an atom's unless the density has a maximum there.", "The values leave out spin–orbit coupling.", "The remaining notes are on the crystal's structure and ground state.", "r²SCAN can give a metal moments that are too large, or that the real one lacks, and can choose the wrong order."], "values": {"mean_charges_e": {"La": 1.19, "Sn": -1.97}, "charges_of_unlike_sites_e": {"La1": 1.15, "La2": 1.21}, "mean_basin_volumes_Å3": {"La": 28.8, "Sn": 44.4}, "electrons_outside_the_atoms_per_formula_unit": 0.04}, "structure": {"cell": {"a": 9.624, "c": 6.936}, "sites": [["La", "4d", "1/3", "2/3", 0], ["La", "6g", 0.2619, 0, 0.25], ["Sn", "6g", 0.6167, 0, 0.25]], "relaxed_in": "r²SCAN", "starting_structure": "a calculated one from the Materials Project"}, "ground_state": {"method": "r²SCAN", "program": "our DFT code", "energy_above_hull_meV_per_atom": 0, "magnetic_order": "ferromagnetic"}, "notes_on_the_results": {"notes": ["The density has maxima away from the nuclei, whose 0.04 electrons per formula unit belong to no atom."]}, "run_times": {"this_property": ["Our DFT code, r²SCAN single point with Bader charges (16 atoms, 200 k-points, spin-polarised): 56 s on 16 vCPUs (AMD EPYC)."]}}